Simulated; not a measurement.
{"formula": "Mo2S3", "space_group": "P2_1/m", "property": "relaxed structure and ground state", "method": {"name": "r²SCAN", "program": "VASP 6.6.1", "in_general": "The crystal is relaxed with density functional theory in VASP, a plane-wave PAW code, using r²SCAN, a meta-GGA functional, with spin. DFT starts from a learned potential's guess (PET-MAD or PET-OMat) where that lies near the starting structure, and from the starting structure too where the guess goes far. A few collinear magnetic orders are tried wherever a moment survives, and the relaxation keeps the starting symmetry unless such an order lowers it. All this is at 0 K, for perfectly ordered crystals, without zero-point energy, spin–orbit coupling, a Hubbard U or long-range dispersion forces. VASP gives the energies, forces and stresses, and our own optimiser moves the atoms and the cell, with the stress corrected for the finite cutoff.", "caveats": ["The ground state's runs didn't search the filling of the open d or f shell, so a state of lower energy, perhaps with a gap, may have been missed."]}, "values": {"volume_Å3_per_atom": 16.71, "density_g_per_cm3": 5.72, "formation_energy_eV_per_atom": -0.821, "cohesive_energy_eV_per_atom": 4.82, "band_gap_eV": 0.0, "magnetic_order": "ferromagnetic", "net_spin_moment_μB_per_formula_unit": 0.15, "largest_atomic_spin_moment_μB": 0.09}, "structure": {"cell": {"a": 6.135, "b": 3.211, "c": 8.694, "beta": 102.59}, "sites": [["Mo", "2e", 0.107, 0.25, 0.1233], ["Mo", "2e", 0.3152, 0.25, 0.5114], ["S", "2e", 0.504, 0.25, 0.3043], ["S", "2e", 0.7265, 0.25, 0.0139], ["S", "2e", 0.9704, 0.25, 0.6579]], "relaxed_in": "r²SCAN", "starting_structure": "a measured one from the Crystallography Open Database", "before_relaxation": {"space_group": "P2_1/m", "cell": {"a": 6.092, "b": 3.208, "c": 8.634, "beta": 102.43}, "sites": [["Mo", "2e", 0.108, 0.25, 0.132], ["Mo", "2e", 0.31, 0.25, 0.509], ["S", "2e", 0.505, 0.25, 0.303], ["S", "2e", 0.729, 0.25, 0.016], ["S", "2e", 0.963, 0.25, 0.661]]}}, "measured": ["Measured at an unlisted temperature: a = 6.092 Å, b = 3.208 Å, c = 8.634 Å and β = 102.43° (Journal of Solid State Chemistry 2, 188, 1970; COD 1527605). The relaxed volume is 1.4% larger. In the measured cell, the relaxed fractional coordinates put every atom within 0.08 Å of its measured place. One Mo atom's 2 nearest Mo in the measured crystal lie at a mean of 2.87 Å, and in the relaxed one the same atoms lie at a mean of 2.77 Å. Either the calculation or the measurement may be at fault, since published coordinates are often much less sure than the cell."], "notes_on_the_results": {"notes": ["Relaxed Mo₂S₃: space group P2_1/m, 10 atoms in the primitive cell, 16.71 Å³ per atom, 5.72 g/cm³", "Neighbours: Mo1 has 6 S at 2.32 to 2.61 Å and 4 Mo (2 at 2.77 and 2 at 3.21 Å) [MoS₆ octahedron, uneven bonds, angles 76 to 107°]. Mo2 has 6 S at 2.34 to 2.70 Å and 4 Mo (2 at 2.82 and 2 at 3.21 Å) [MoS₆ octahedron, uneven bonds, angles 76 to 106°]. S1 has 4 Mo (1 at 2.34, 2 at 2.37 and 1 at 2.60 Å). S2 has 3 Mo (1 at 2.32 and 2 at 2.36 Å). S3 has 5 Mo (2 at 2.59, 2 at 2.61 and 1 at 2.70 Å).", "Formation energy: −0.821 eV per atom, from bcc Mo (space group Im-3m) and orthorhombic S₈ (space group Fddd).", "Cohesive energy: 4.82 eV per atom, from free atoms. The elements' own are Mo 5.61, S 2.93.", "Magnetism: undecided, since no order with opposed spins was tried. The results here are for parallel spins, which make it ferromagnetic, with a net moment of 0.15 μB per formula unit (μ₀M = 0.020 T). The moments within atomic spheres, whose radii are about 0.4 of each atom's shortest bond and so grow with it, are Mo1 0.09 μB. DFT often gives a metal weak moments that the real one lacks, so these may not be real.", "This is the lowest state found from two collinear starts. On the structure relaxed from parallel spins, rougher runs with fewer k-points give the states these energies in meV per magnetic atom: parallel, 0; no moments, +3.7. With each relaxed and with the full k-points, the best other state lies 3.6 meV per magnetic atom higher. The atoms that count as magnetic here are half of the Mo.", "Band gap (r²SCAN): none, so it is a metal. The density of states at the Fermi level, averaged over about 0.1 eV, is 0.33 per eV per atom. Its spin polarisation is 30%, in favour of the majority spin."]}, "run_times": {"this_calculation": ["VASP, r²SCAN single point, 3 runs (10 atoms, light settings): from 83 s (30 k-points, spin-polarised) to 3.4 min (140 k-points, spin-polarised) on 4 vCPUs (AMD EPYC), summing to 6.7 min.", "VASP, r²SCAN single point, 2 runs (10 atoms, 294 k-points): 1.8 min and 6.4 min (spin-polarised) on 16 vCPUs (Intel Xeon).", "The learned potential PET-OMat, finite-difference Hessian to precondition DFT's relaxation, 3 runs (10 atoms): 11 to 14 s each on 4 vCPUs, summing to 38 s.", "VASP, r²SCAN relaxation, 2 runs (10 atoms): 4.3 min (294 k-points, 3 steps) and 9.0 min (120 k-points, spin-polarised, 4 steps) on 16 vCPUs (Intel Xeon).", "VASP, r²SCAN relaxation (10 atoms, 294 k-points, spin-polarised, 2 steps): 4.6 min on 32 vCPUs (Intel Xeon).", "VASP, r²SCAN single point with band energies (10 atoms, 294 k-points, bands at 216 k-points, spin-polarised): 12 min on 16 vCPUs (Intel Xeon).", "Together these used 12 vCPU-hours."]}}